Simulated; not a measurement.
{"formula": "Mg2Pt5Ge", "space_group": "Pbam", "property": "orbital make-up of the electronic states", "method": {"name": "r²SCAN, with Löwdin's projections of the states", "program": "our DFT code", "known_error": "In our tests on 61 crystals, our DFT code and VASP agreed within 0.05 eV on a centre and 1 point on a share nine times in ten, but another choice of orbitals often changes a share by 10 to 60% of itself, and typically moves a centre by 0.1 eV, or by 0.3 for an early metal's d and 0.7 for a metal's p."}, "notes": ["Our DFT code projects the states on free atoms' orbitals, made orthogonal by Löwdin's method, and our own script averages over energy, so counts and shares are approximate.", "A shell's centre is the mean energy of the middle 80% of its filled states, over all its element's atoms, and its marks are the means around their 10% and 90% points. Its count includes its share of the bonds, so a formally empty shell has one too.", "Energies are from the Fermi level, and states are counted down to −12 eV, or −17 for Ge 4s and Ge 4p. A shell may have gaps between its marks, so its centre is a mean and needn't be a level. Weight in a distant band can pull a mark far out, and the centre too.", "Densities of states are of both spins, and are converged to about 5%, except beside narrow peaks and in dips. Those at the Fermi level are averaged over about 0.1 eV, so beside a steep edge they take in its tail.", "The rest of the states lies in shells that aren't named, such as most elements' outer s, or in no orbital, as between the atoms. Most metals' empty p shells aren't projected on, so their neighbours' counts and shares take in part of that weight.", "These states are calculated without spin–orbit coupling, which would split Pt 5d."], "structure": {"cell": {"a": 5.531, "b": 10.789, "c": 4.028}, "sites": [["Mg", "4g", 0.1864, 0.1404, 0], ["Pt", "2b", 0, 0, 0.5], ["Pt", "4g", 0.1995, 0.3923, 0], ["Pt", "4h", 0.0553, 0.7416, 0.5], ["Ge", "2d", 0, 0.5, 0.5]], "relaxed_in": "r²SCAN", "starting_structure": "a calculated one from the Alexandria database"}, "values": {"filled_shells": {"Pt 5d": {"electrons_per_atom": 9.2, "centre_eV": -3.54, "lower_mark_eV": -5.8, "upper_mark_eV": -1.5}, "Ge 4s": {"electrons_per_atom": 1.4, "centre_eV": -10.01, "lower_mark_eV": -11.4, "upper_mark_eV": -3.5}, "Ge 4p": {"electrons_per_atom": 3.0, "centre_eV": -4.9, "lower_mark_eV": -7.5, "upper_mark_eV": -1.2}}, "states_at_the_fermi_level_per_eV_per_atom": 0.12, "mean_states_per_eV_per_atom_in_ranges_from_the_fermi_level": {"−1.5 to 0 eV": 0.48, "−0.3 to 0 eV": 0.15, "0 to 0.3 eV": 0.1, "0 to 1.5 eV": 0.31}, "shares_at_the_fermi_level_percent": {"Pt 5d": 50, "Ge 4p": 14, "Ge 4s": 3, "the rest": 33}, "states_at_the_fermi_level_per_eV_per_atom_of_its_element": {"Pt 5d": 0.094, "Ge 4s": 0.024, "Ge 4p": 0.13}}, "ground_state": {"method": "r²SCAN", "program": "our DFT code", "energy_above_hull_meV_per_atom": 0, "magnetic_order": "none"}, "notes_on_the_results": {"notes": ["Within 1.5 eV of the Fermi level the density of states, per eV and atom and averaged over about 0.1 eV, is highest (0.89) at the lower end of that range. Within 1.5 eV of the Fermi level it is lowest (0.097) at +0.15 eV."]}, "run_times": {"this_property": ["Our DFT code, r²SCAN single point with density of states (16 atoms, 252 k-points, 1,152-point k-mesh for the density of states): 80 s on 16 vCPUs (Intel Xeon)."]}}